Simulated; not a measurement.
{"formula": "Mg3Mn2Al18", "space_group": "Fd-3m", "property": "surface energy and work function", "of": {"face": "(1 1 0)", "termination": "half a plane of MgMn, with 2 Al at 0.18 Å beneath it as cut"}, "method": {"name": "r²SCAN on a slab", "program": "dft", "known_error": "In our r²SCAN tests on four faces of Fe and Ni, work functions were 0.25 to 1.0 eV too low, and Fe's mean surface energy matched measurement; other magnets' are untested."}, "notes": ["The slab was started in the crystal's magnetic order, and no other was tried at the face.", "The surface stress is rough: in our test on one face of a metal, it went from 0.8 to 1.9 N/m with the mesh and the thickness.", "The moments are sizes, for each element's outermost atoms, however deep those lie. Each is within a sphere whose radius is about 0.4 of its atom's shortest bond, so a change in that bond at the face changes the value by that alone.", "The cut leaves half of one plane on each side, and a face that ends in a whole plane can have very different values.", "The cut breaks 24.6 Al–Al (2.70 to 2.89 Å), 19.1 Mg–Al (3.09 to 3.20 Å), 8.2 Mn–Al (2.55 to 2.77 Å) and 1.4 Mg–Mg (3.12 Å) bonds per nm², for the two new faces together.", "The slab is bare and stoichiometric. A learned potential (PET-OMat) chose its cut and starting positions, from which r²SCAN relaxed it. A reconstruction may have been missed, and no other thickness was tried.", "The remaining notes are on the crystal's structure and ground state.", "r²SCAN can give a metal moments that are too large, or that the real one lacks, and can choose the wrong order."], "values": {"surface_energy_J_per_m2": 1.13, "work_function_eV": 4.11, "tensile_surface_stress_averaged_over_directions_N_per_m": 2.0, "outer_atoms_move_out_from_slab_middle_A": {"Mg": -0.16, "Mn": -0.07}, "moment_within_spheres_of_topmost_atoms_μB": {"Mn": 3.59}, "their_moment_within_spheres_in_the_crystal_μB": {"Mn": 2.29}}, "structure": {"origin_choice": 2, "cell": {"a": 14.394}, "sites": [["Mg", "8a", 0.125, 0.125, 0.125], ["Mg", "16c", 0, 0, 0], ["Mn", "16d", 0.5, 0.5, 0.5], ["Al", "48f", 0.488, 0.125, 0.125], ["Al", "96g", 0.0582, 0.0582, 0.326]], "relaxed_in": "r²SCAN", "starting_structure": "a calculated one from the Materials Project", "slab": {"atoms": 92, "thickness_A": 10.2, "surface_cell": {"a": 10.18, "b": 14.39, "gamma": 90.0}}}, "ground_state": {"method": "r²SCAN", "program": "dft", "energy_above_hull_meV_per_atom": 0, "magnetic_order": "ferromagnetic"}, "notes_on_the_results": {"notes": ["Another cut of this face gives 1.11 J/m², as the mean of its two sides."]}, "run_times": {"this_property": ["The learned potential PET-OMat, first guess at the structure, which DFT may not use (46 atoms): 7 s on 4 vCPUs (Intel Xeon).", "The learned potential PET-OMat, screening and relaxations of candidate slabs, 4 runs: from 55 s (at most 96 atoms, 1 face) to 4.0 min (at most 200 atoms, 5 faces) on 16 vCPUs, summing to 8.2 min.", "r²SCAN relaxation in a fixed cell, 6 runs (92 atoms, spin-polarised, cell with vacuum, 5 steps): from 1.9 min (16 k-points) to 5.0 min (12 k-points) on 16 vCPUs (AMD EPYC), summing to 18 min.", "r²SCAN single point, 9 runs (spin-polarised): from 2.0 min (46 atoms, 288 k-points) to 4.9 min (92 atoms, 24 k-points, cell with vacuum) on 16 vCPUs (AMD EPYC), summing to 29 min.", "Together these used 15 vCPU-hours.", "These runs were for 6 cuts of its faces together."]}}